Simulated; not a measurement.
{"formula": "Pt2Si3", "space_group": "Pnma", "property": "optical response and colour of a metal", "method": {"name": "r²SCAN", "program": "dft", "known_error": "In our tests on 21 metals, its reflectance near 633 nm missed the measured one by 4 percentage points in the median, but by 19 to 28 in copper, TiN and AuAl₂, and in an earlier test by 38 in VN."}, "notes": ["The spectrum is that of independent particles, without local fields or spin–orbit coupling. The free electrons' damping isn't calculated, but taken as 0.1 eV. The transitions between bands are smeared by 0.1 eV, and their lifetimes, which would smooth peaks and dips, are left out.", "A reflectance is a flat surface's at normal incidence, and the colour is that of its mirror reflection in daylight. They and ε are means over polarisations. The film is free-standing and has that mean ε, and the sunlight is AM1.5G. The sphere is far smaller than the wavelength, and a value for a range is a mean over photon energy. The dip is the lowest clear local minimum from 390 to 750 nm, and its place is only rough.", "The lowest plasmon is taken as the first energy at which ε₁ rises through zero with an ε₂ under 2, or under 5 if that zero is sharp. The strongest peak of energy loss can lie far higher. Over 8 eV ε₁ often grazes zero, so the plasmon can be many eV wide, and another zero could have counted. Its energy hasn't been tested against measurement."], "structure": {"cell": {"a": 15.877, "b": 3.329, "c": 6.065}, "sites": [["Pt", "4c", 0.0082, 0.25, 0.1981], ["Pt", "4c", 0.3299, 0.25, 0.2079], ["Si", "4c", 0.0686, 0.25, 0.5609], ["Si", "4c", 0.2704, 0.25, 0.8365], ["Si", "4c", 0.3857, 0.25, 0.5894]], "relaxed_in": "r²SCAN", "starting_structure": "a guess, made by putting other elements into another crystal's structure, and relaxing or resizing it with learned potentials"}, "values": {"unscreened_plasma_energy_of_free_electrons_eV": 3.91, "least_unscreened_plasma_energy_over_polarisations_eV": 1.8, "polarisation_of_plasmon_and_onset": "along b", "lowest_plasmon_eV": 20.71, "interband_onset_eV": null, "reflectance_percent": {"450 nm": 42, "550 nm": 50, "633 nm": 50, "650 nm": 49}, "permittivity_at_633_nm": {"ε1": 8.0, "ε2": 18}, "dip_in_reflectance": {"wavelength_nm": 440, "reflectance_percent": 42}, "interband_ε2": {"0.5 eV": 34, "0.75 eV": 28, "1 eV": 22, "1.25 eV": 19, "1.5 eV": 19, "2 eV": 18, "3 eV": 13, "5 eV": 13}, "colour_CIELAB": {"L*": 76, "a*": -2, "b*": 7, "C*": 7}, "sunlight_absorbed_by_an_opaque_piece_percent": 49, "daylight_through_a_10_nm_film_percent": 25, "width_of_hyperbolic_range_eV": 0.0, "absorption_of_a_small_sphere_in_water_um2_per_um3": {"400 to 700 nm": 13, "700 to 1350 nm": 5.1}, "mean_interband_ε2_from_800_to_2500_nm": 24}, "ground_state": {"method": "r²SCAN", "program": "dft", "energy_above_hull_meV_per_atom": 14, "magnetic_order": "none"}, "notes_on_the_results": {"notes": ["The free electrons' plasma energy is 3.91 eV (1.8 along a, 5.2 along b and 3.9 along c). The plasmon is given for light polarised along b, where the crystal conducts best. That polarisation's ε₁ first rises through zero at 1.87 eV, but with an ε₂ of 19 that is too damped to count as a plasmon. The lowest zero that is sharp, or has little loss, is the plasmon at 20.71 eV.", "For light polarised along b, the ε₂ of the transitions between bands is already over 1 at 0.3 eV, the lowest energy that is looked at, so no onset is given. A clear window, in which it stays under 1 just above the plasmon, is looked for only where the plasmon lies under 5 eV.", "At 633 nm, depending on the polarisation, it reflects 47% along a, 54% along b and 48% along c, a contrast of 7 points.", "The absorption of a small sphere of it in water has no strong, clear peak between 0.5 and 5 eV, but rises to 43 μm² per μm³ by 5 eV. The sphere's plasmon needs ε₁ near −3.5 and a small ε₂.", "From 0.3 eV, the lowest energy that is looked at, to 1.86 eV, ε₁ is negative for one polarisation and positive for another, and that is the widest of several such stretches. But to count as hyperbolic it has to be larger in size than ε₂ in both, and no such range is 0.05 eV wide. Within that stretch it comes nearest at 0.43 eV, where ε is 24 + 38i along a, −109 + 64i along b and −48 + 50i along c."]}, "run_times": {"this_property": ["r²SCAN single point with independent-particle optics (20 atoms, 180 k-points, 90-point k-mesh for the optics, 236 bands, k·p interpolation between the k-points): 57 s on 16 vCPUs (AMD EPYC)."]}}